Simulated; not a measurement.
{"formula": "Ba3Fe2TiO8", "space_group": "Ama2", "property": "relaxed structure and formation energy", "method": {"name": "r²SCAN+U (U = 2.5 eV on Fe and 1.4 eV on Ti)", "program": "dft", "known_error": "On oxides and halides with a U in our tests, it missed measured formation enthalpies by 0.03 eV per atom and volumes by 1% on average. Its competing phases and elements may have used any of our builds. Put on one zero, their energies agreed within 0.13 meV per atom in nine of ten, but about one magnetic run in fifty ended in another state."}, "notes": ["A learned potential took the relaxation's first steps, and DFT finished it. No distortion of lower symmetry was looked for, except any that an order of spins or orbitals brings, so the crystal may be unstable against one.", "The hull is built from a list of measured and predicted phases of these elements, in the same method. Most of those were relaxed by a learned potential and then loosely by DFT, which in a few left the potential's cell as it was.", "The energies of the metals with a U, and of O₂, F₂ and Cl₂, each have a shift that is fitted to measured formation enthalpies.", "A label such as Ba1 counts that element's sites, in the structure's order.", "The formation energy is relative to bcc Ba, Fe's fitted energy, Ti's fitted energy and O₂'s fitted energy.", "In our tests on oxides, the gap in r²SCAN with a U missed measured ones by 0.5 eV on average, and was about as often too wide as too narrow.", "r²SCAN+U can choose the wrong magnetic order, or give one to a crystal that really has none."], "values": {"formation_energy_eV_per_atom": -2.71, "energy_above_hull_meV_per_atom": 29, "band_gap_eV": 2.08, "gap_is_direct": false, "least_direct_gap_eV": 2.14, "density_g_per_cm3": 5.78, "volume_Å3_per_atom": 14.37, "magnetic_order": "antiferromagnetic", "kind_of_order_is_decided_in_this_method": true, "net_moment_μB_per_formula_unit": 0.0, "dimensions_of_bonding": 3, "is_polar": true, "nearest_neighbours_Å": {"Fe–O": 1.86, "Ti–O": 1.95, "Ba–O": 2.63}, "neighbours": {"Ba1": "10 O at 2.63 to 3.16 Å", "Ba2": "11 O at 2.81 to 3.04 Å", "Fe": "5 O at 1.86 to 2.06 Å [FeO₅ square pyramid]", "Ti": "6 O (2 at 1.95, 2 at 1.99 and 2 at 2.00 Å) [TiO₆ octahedron, angles 87 to 93°]", "O1": "2 Fe at 2.00 Å (91° apart) and 4 Ba (1 at 2.76, 2 at 2.93 and 1 at 2.98 Å)", "O2": "2 Fe at 1.97 Å (93° apart) and 4 Ba (1 at 2.63, 2 at 3.02 and 1 at 3.16 Å)", "O3, O4 and O5": "1 Ti at 1.95 to 2.00 Å, 1 Fe at 1.86 to 2.06 Å (Ti–O–Fe 164 to 180°) and 4 Ba at 2.77 to 3.04 Å"}, "shortest_distances_of_other_pairs_Å": {"Fe–Fe": 2.85, "Ba–Fe": 3.31, "Ba–Ti": 3.45, "Fe–Ti": 3.84, "Ba–Ba": 3.95}, "lowest_mixture_of_other_formulas": [{"formula": "Ba2Fe2O5", "space_group": "P2_1/c", "share_of_atoms": 0.643, "formation_energy_eV_per_atom": -2.365, "structure_is_from": "the Materials Project"}, {"formula": "BaTiO3", "space_group": "R3m", "share_of_atoms": 0.357, "formation_energy_eV_per_atom": -3.412, "structure_is_from": "the Materials Project"}], "energy_above_that_mixture_meV_per_atom": 29}, "structure": {"cell": {"a": 14.115, "b": 9.911, "c": 5.751}, "sites": [["Ba", "4b", 0.25, -0.0003, 0], ["Ba", "8c", 0.086, 0.1625, 0.4819], ["Fe", "8c", 0.1491, 0.3349, 0.0136], ["Ti", "4a", 0, 0, 0.9953], ["O", "4b", 0.25, 0.2503, 0.2093], ["O", "4b", 0.25, 0.467, 0.9532], ["O", "8c", 0.0772, 0.4093, 0.7295], ["O", "8c", 0.0769, 0.4154, 0.2458], ["O", "8c", 0.0883, 0.1579, 0.9736]], "relaxed_in": "r²SCAN+U (U = 2.5 eV on Fe and 1.4 eV on Ti)", "before_relaxation": {"source": "a calculated one from the Materials Project", "space_group": "Ama2", "cell": {"a": 14.314, "b": 10.04, "c": 5.809}, "sites": [["Ba", "4b", 0.25, 0.0052, 0], ["Ba", "8c", 0.084, 0.1655, 0.4783], ["Fe", "8c", 0.149, 0.3392, 0.0089], ["Ti", "4a", 0, 0, 0.9918], ["O", "4b", 0.25, 0.2496, 0.1932], ["O", "4b", 0.25, 0.4737, 0.9524], ["O", "8c", 0.0783, 0.4117, 0.7281], ["O", "8c", 0.0788, 0.4192, 0.2474], ["O", "8c", 0.085, 0.1622, 0.9733]]}}, "notes_on_the_results": {"notes": ["Through its 10 O, Ba1 shares faces with 6 Ba, 2 Fe and 2 Ti, edges with 4 Fe, and corners with 10 Ba. Through its 11 O, Ba2 shares faces with 6 Ba, 3 Fe and 3 Ti, edges with 1 Ba and 1 Fe, and corners with 9 Ba and 2 Fe. Through its 5 O, Fe shares faces with 4 Ba, edges with 3 Ba and 1 Fe, and corners with 2 Ba and 3 Ti. Through its 6 O, Ti shares faces with 8 Ba, and corners with 6 Fe.", "No other structure of this formula was found to lie lower.", "Occupations of the d shells' natural orbitals, out of 1 for each spin, with U = 2.5 eV on Fe and 1.4 eV on Ti: Fe, majority 1.00 × 3, 0.99, 0.98 and minority 0.27, 0.24, 0.16, 0.14, 0.10; Ti, 0.29, 0.28, 0.18 × 3 in both spins.", "The band gap is indirect, from the zone-boundary point k = (0.5, 0.5, 0.5) to Γ. The least direct gap lies at Γ. Here k is in the reciprocal axes of the conventional cell."]}, "run_times": {"relaxation_and_ground_state": ["The learned potential PET-OMat, first guess at the structure, which DFT may not use (28 atoms): 13 s on 4 vCPUs (AMD EPYC).", "r²SCAN+U single point, 11 runs: from 15 s (28 atoms, 16 k-points, light settings) to 2.0 min (56 atoms, 12 k-points, spin-polarised, light settings) on 4 vCPUs, summing to 7.9 min.", "r²SCAN+U single point, 6 runs (spin-polarised): from 20 s (56 atoms, 8 k-points, light settings) to 40 s (28 atoms, 96 k-points) on 16 vCPUs, summing to 2.6 min.", "r²SCAN+U relaxation (28 atoms, 24 k-points, spin-polarised, 6 steps): 2.3 min on 4 vCPUs (Intel Xeon Platinum 8124M).", "r²SCAN+U relaxation (28 atoms, 75 k-points, spin-polarised, 13 steps): 88 s on 16 vCPUs (AMD EPYC).", "r²SCAN+U relaxation (28 atoms, 24 k-points, spin-polarised, 5 steps): 5 s on one H100 GPU.", "r²SCAN+U search for the lowest filling of the orbitals (28 atoms, 12 k-points, spin-polarised, light settings): 53 s on 4 vCPUs (AMD EPYC 9R45).", "r²SCAN+U single point with band energies (28 atoms, 96 k-points, bands at 89 k-points, spin-polarised): 6 s on one H100 GPU.", "r²SCAN+U single point with band energies (28 atoms, 96 k-points, bands at 38 k-points, spin-polarised): 40 s on 16 vCPUs (AMD EPYC).", "Together these used 2.0 vCPU-hours and 11 s of an H100."]}}